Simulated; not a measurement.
{"formula": "CsFeCl3·2H2O", "space_group": "Pcca", "property": "effective masses", "method": {"name": "r²SCAN+U without spin–orbit coupling or phonons, as the bare bands' conductivity masses, averaged over each edge's carriers at 300 K", "program": "The DFT code and BoltzTraP2 26.3.1"}, "notes": ["A carrier's mass is the harmonic mean over directions.", "The distance to the next band is the least at one k-point, among the states within 0.1 eV of the edge.", "The moments are held in their order, which a real crystal may have lost at 300 K. Another order, even of nearly the same energy, can halve or double a heavy mass.", "Values are capped at 50 mₑ. A heavier mass is only rough, and the interpolation's noise can make it far too light.", "These masses can depend strongly on the U, and with the same U two codes differed by a quarter in one of our tests. Real carriers in such a crystal may hop as small polarons, which are left out.", "Coordinates of k are in the reciprocal axes of the conventional cell.", "The remaining notes are on the crystal's structure and ground state.", "In our tests on five chlorides and bromides, the gap in r²SCAN with a U was up to 1.5 eV too narrow.", "r²SCAN+U can choose the wrong magnetic order, or give one to a crystal that really has none."], "caution": "Some of these results are doubtful; see the notes after them.", "structure": {"cell": {"a": 8.953, "b": 7.286, "c": 11.382}, "sites": [["Cs", "4d", 0.25, 0, 0.1465], ["Fe", "4c", 0, 0.4727, 0.25], ["O", "8f", 0.0688, 0.3141, 0.867], ["H", "8f", 0.0214, 0.3132, 0.9443], ["H", "8f", 0.1764, 0.3063, 0.881], ["Cl", "4e", 0.25, 0.5, 0.1512], ["Cl", "8f", 0.088, 0.2322, 0.3896]], "relaxed_in": "r²SCAN+U (U = 2.5 eV on Fe)", "starting_structure": "a measured one, of the deuterated compound, from the Crystallography Open Database"}, "values": {"electron_mass_mₑ": "over 50", "electron_masses_by_direction_mₑ": {"along a": "over 50", "along c": "over 50", "along b": "over 50"}, "electron_density_of_states_mass_mₑ": 21, "effective_density_of_conduction_states_at_300_K_per_cm3": 2.4e+21, "conduction_bottom_at": "near k = (0.27, 0, 0)", "distance_to_the_next_conduction_band_of_its_spin_eV": 0.0, "hole_mass_mₑ": 11, "hole_masses_by_direction_mₑ": {"along a": 4.4, "along c": 22, "along b": "over 50"}, "hole_density_of_states_mass_mₑ": 10, "effective_density_of_valence_states_at_300_K_per_cm3": 8.3e+20, "valence_top_at": "zone-boundary point k = (0, 0.5, 0)", "distance_to_the_next_valence_band_of_its_spin_eV": 0.0}, "ground_state": {"method": "r²SCAN+U", "program": "dft", "energy_above_hull_meV_per_atom": 0, "magnetic_order": "antiferromagnetic"}, "notes_on_the_results": {"notes": ["The conduction band comes within 0.02 eV of its bottom at Γ too.", "Electrons, whose edge lies at a point near k = (0.27, 0, 0): 58 mₑ along a, 69 along c and 89 along b, with a harmonic mean of 70. Their band comes within 0.02 eV of that edge at Γ, where the gap counts as direct. Their density-of-states mass, with all bands and valleys, is 20.9 mₑ. At the edge's own wavevector, the next band of its spin lies 0.03 eV higher. Among the states within 0.1 eV of the edge, that vertical distance falls to zero.", "The valence band comes within 0.02 eV of its top at Γ too.", "Holes, whose edge lies at the zone-boundary point k = (0, 0.5, 0): 4.43 mₑ along a, 21.9 along c and 420 along b, with a harmonic mean of 11.0. Their band comes within 0.02 eV of that edge at Γ, where the gap counts as direct. Their density-of-states mass, with all bands and valleys, is 10.3 mₑ. At the edge's own wavevector, the next band of its spin lies 0.06 eV lower. Among the states within 0.1 eV of the edge, that vertical distance falls to zero."], "on_the_method": {"known_error": "We have no test on magnets or on bands as narrow as its electrons' and holes', whose masses depend strongly on the functional and the U, and whose real carriers often hop as small polarons."}}, "run_times": {"this_property": ["r²SCAN+U single point with band energies, 5 runs (44 atoms, 72 k-points, spin-polarised): from 49 s (bands at 1 k-point) to 5.9 min (bands at 320 k-points) on 16 vCPUs (AMD EPYC), summing to 16 min.", "BoltzTraP2, band interpolation and Boltzmann transport (44 atoms, 12 bands, 109 irreducible k-points): 2 s on 4 vCPUs (AMD EPYC).", "Together these used 4.4 vCPU-hours."]}}